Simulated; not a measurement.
{"material": "amorphous SiO₂/largely crystalline HfO₂ with an oxide layer of 50% Ge and 50% La", "family": "dipole layers between amorphous silica and largely crystalline hafnia", "design": {"dopant": "Ge", "codopant": "La", "share": 50}, "added_cations_1e14_per_cm2": {"Ge": 3.63, "La": 3.63}, "method": "Learned potentials made this structure. NEP89 quenched the two films, and PET-MAD relaxed them, and then, with every mass set to 25 u, melted the middle of the stack at 5000 K, held it at 3200 K for 4.5 ps, cooled it to 1400 K in 9 ps and then to 100 K, and relaxed it. r²SCAN at 500 eV (PAW, Γ point, dipole correction) then relaxed it for up to 12 steps, towards 0.12 eV/Å. Atoms tagged 0 stayed where the potentials put them, and those tagged 2 moved as one body. The undoped stacks' and crystalline oxides' values were calculated beforehand in the DFT code, with the same PAW files. A threshold shift is the vacuum step of a blank, which is the same stack with a layer of HfO₂, less this stack's.", "check_against_measurements": "This method missed its check: for six elements, differences between mean shifts were 0.32 V off, where 0.25 was allowed and predicting no change gives 0.44. That supports a large change's direction, and not its size. The other quantities are unchecked. No measured shift was compared for Ge.", "limits": "There is no silicon channel, gate metal or fixed charge, and the layer was put at the interface by hand. The potentials have no explicit long-range electrostatics. PET-MAD's energies favour large dipoles more than r²SCAN's do, so it probably exaggerates differences between layers. The slab's free faces can set its gap. The melt's height is fixed by an assumed volume for each oxide, which the added thickness mostly repeats.", "note": "This is one small glass. Its step scatters from glass to glass by 0.6 to 1.2 V, depending on the layer, so only the mean of many is a prediction. A state's shares are as the DFT code divides it among the atoms, and another division would give other shares.", "zero_of_the_shifts": "The blank only adds HfO₂ to HfO₂, which should shift nothing, yet its vacuum step lies 0.26 ± 0.05 V from that of the stack with no layer, for an unknown cause. So the zero of these shifts is unsure by about that much, and those from the blank were mostly more negative than the measured ones.", "threshold_shift_of_all_cells_V": {"mean": -0.325, "standard_error": 0.071, "cells": 128, "mean_from_the_stack_with_no_layer": -0.06}, "r2SCAN": {"vacuum_step_hafnia_less_silica_eV": -0.947, "slab_gap_eV": 4.272, "highest_filled_state_shares": {"O": 0.94, "Si": 0.03, "Hf": 0.0, "Ge": 0.0, "La": 0.02}, "lowest_empty_state_shares": {"O": 0.54, "Si": 0.04, "Hf": 0.17, "Ge": 0.18, "La": 0.06}, "threshold_shift_V": -0.423, "largest_force_left_eV_per_angstrom": 0.075, "dopants": {"Ge": {"effective_coordination_number": 4.16, "oxygen_bond_angstrom": 1.777, "share_of_its_oxygens_on_Si": 0.44, "share_of_its_oxygens_on_Hf": 0.25}, "La": {"effective_coordination_number": 5.98, "oxygen_bond_angstrom": 2.48, "share_of_its_oxygens_on_Si": 0.39, "share_of_its_oxygens_on_Hf": 0.39}}, "Si_O_Si_bridges": 42, "oxygens_on_one_Si": 12, "O_O_bonds": 0}, "structure_from_the_learned_potentials": {"cell_angstrom": [10.5, 10.5, 29.0], "elements": "O O Si O O O O Si Si O O Si O O O Si O O Si Si Si O O Si O O O Si O O Si Si O O O O O Si Si O O O Si Si O O Si O O Si O O O O O O O O O Si O Si Si O O O O Si Si O O Si Hf O O O Hf Hf O O O Hf O Hf O Hf Hf O O Hf Hf O O O O Hf O O O O Hf Hf O Hf Hf O O O O O O O O O Hf Hf Hf Hf O O O O O Hf O O Hf O O O O Hf O O O Hf Hf O O O Hf O O O Ge O Ge O O O O La O La O O O O La O Ge O La Ge O O", "tags": "1000101110101100011011011111001100111011010100010001010111100101000010001122121211112122222221222112121221121122111212221221111111121222112212211111111111111111111111", "positions_angstrom": [[1.44, 3.507, 11.479], [0.514, 7.755, 7.93], [7.578, 5.099, 5.968], [5.448, 2.96, 7.322], [9.947, 1.732, 11.267], [6.96, 9.418, 5.751], [4.353, 3.968, 9.568], [5.911, 0.536, 16.319], [2.902, 0.382, 9.514], [1.35, 4.02, 5.384], [0.418, 6.189, 14.97], [0.034, 3.964, 6.368], [1.761, 1.122, 10.424], [4.035, 8.356, 12.418], [3.249, 5.728, 5.614], [6.077, 6.374, 8.222], [7.47, 6.648, 5.394], [10.009, 6.736, 9.784], [1.014, 1.899, 11.642], [3.808, 7.034, 6.378], [8.84, 2.822, 10.845], [2.728, 6.51, 13.766], [5.039, 7.69, 5.55], [8.512, 9.526, 12.007], [1.6, 7.561, 11.49], [8.044, 10.07, 10.51], [7.701, 2.111, 9.922], [4.878, 5.088, 10.605], [6.71, 7.757, 7.655], [0.316, 5.029, 7.56], [7.923, 0.633, 9.243], [3.461, 9.878, 12.211], [4.504, 6.445, 7.752], [2.979, 3.756, 7.455], [0.978, 2.081, 16.242], [3.76, 10.093, 10.614], [9.723, 3.961, 10.07], [4.164, 3.02, 8.279], [0.559, 4.635, 10.728], [9.349, 10.476, 13.076], [4.05, 3.232, 5.131], [1.521, 5.404, 9.635], [5.555, 2.891, 5.716], [0.033, 7.136, 11.289], [9.461, 0.794, 8.562], [3.743, 1.508, 8.688], [9.966, 0.881, 7.033], [8.212, 3.463, 12.188], [0.534, 10.145, 6.72], [2.902, 4.169, 5.864], [2.411, 9.718, 8.46], [5.953, 6.061, 9.809], [6.595, 4.036, 5.204], [9.146, 0.919, 15.463], [0.008, 2.388, 6.756], [4.212, 0.676, 12.854], [1.225, 1.794, 13.235], [3.726, 5.966, 11.347], [7.301, 9.258, 13.09], [0.559, 6.25, 8.571], [9.084, 4.483, 5.803], [4.577, 1.679, 14.04], [1.488, 8.949, 7.374], [5.583, 4.201, 11.732], [8.576, 0.774, 6.223], [6.12, 1.372, 5.541], [6.996, 5.216, 7.504], [7.029, 0.372, 6.477], [3.007, 7.112, 12.259], [2.605, 8.134, 6.488], [6.599, 0.377, 8.102], [6.583, 7.89, 6.031], [7.158, 1.943, 18.539], [3.059, 9.034, 20.156], [6.614, 5.486, 23.86], [1.695, 0.238, 22.054], [4.573, 3.73, 19.759], [2.806, 8.985, 22.336], [8.379, 2.098, 20.2], [9.472, 3.736, 21.856], [9.436, 8.167, 11.847], [1.989, 5.481, 18.443], [8.365, 8.973, 20.239], [9.895, 3.674, 19.715], [4.172, 1.988, 23.825], [1.838, 8.899, 18.337], [0.22, 0.235, 23.442], [4.225, 0.239, 21.86], [9.421, 1.988, 23.816], [2.809, 1.988, 22.345], [8.056, 5.485, 22.333], [9.419, 5.491, 23.812], [6.616, 8.981, 23.861], [3.077, 1.982, 20.127], [1.363, 1.986, 23.869], [5.471, 0.232, 23.446], [4.223, 3.735, 21.861], [0.406, 8.918, 19.883], [4.603, 0.723, 15.397], [6.942, 3.734, 22.054], [4.489, 7.334, 19.773], [5.469, 7.233, 23.439], [1.953, 8.521, 16.065], [5.47, 3.734, 23.446], [8.058, 1.985, 22.338], [8.429, 5.333, 20.027], [5.576, 5.588, 20.015], [1.692, 3.736, 22.055], [6.231, 3.824, 18.413], [5.749, 0.091, 17.913], [9.47, 7.235, 21.849], [6.942, 0.234, 22.051], [0.439, 5.45, 19.998], [8.952, 2.902, 17.813], [4.351, 0.246, 19.714], [0.217, 3.736, 23.444], [7.131, 8.991, 18.633], [2.806, 5.488, 22.339], [1.362, 5.488, 23.863], [9.474, 0.24, 21.854], [2.636, 5.523, 16.302], [4.22, 7.233, 21.855], [6.615, 1.982, 23.865], [1.793, 1.882, 18.338], [3.083, 0.21, 18.136], [0.43, 1.893, 19.896], [9.795, 0.161, 19.717], [5.617, 1.873, 19.875], [0.7, 7.104, 18.115], [6.528, 2.03, 16.522], [9.651, 3.826, 15.172], [0.217, 7.235, 23.436], [5.642, 9.119, 20.018], [1.689, 7.236, 22.044], [4.172, 8.984, 23.811], [8.056, 8.985, 22.331], [7.046, 5.76, 18.579], [3.708, 2.984, 14.454], [6.94, 7.235, 22.044], [1.364, 8.983, 23.861], [9.859, 7.16, 19.714], [9.421, 8.986, 23.806], [4.17, 5.488, 23.816], [3.188, 7.282, 18.296], [8.252, 9.924, 14.567], [3.49, 3.656, 18.067], [9.682, 2.436, 16.216], [6.094, 2.25, 13.74], [8.286, 0.19, 18.35], [8.429, 7.36, 18.262], [7.117, 5.467, 16.63], [0.824, 10.339, 14.686], [9.302, 8.64, 15.115], [8.651, 6.227, 15.105], [0.065, 5.621, 11.976], [0.88, 3.768, 18.256], [3.107, 5.408, 20.153], [5.885, 7.395, 18.226], [1.441, 3.919, 14.376], [0.6, 0.139, 18.08], [6.681, 3.73, 12.962], [6.733, 4.922, 14.194], [5.257, 4.166, 16.094], [1.952, 6.898, 15.397], [6.89, 9.883, 15.754], [2.001, 9.818, 12.858]]}, "structure_after_r2SCAN": {"cell_angstrom": [10.5, 10.5, 29.0], "elements": "O O Si O O O O Si Si O O Si O O O Si O O Si Si Si O O Si O O O Si O O Si Si O O O O O Si Si O O O Si Si O O Si O O Si O O O O O O O O O Si O Si Si O O O O Si Si O O Si Hf O O O Hf Hf O O O Hf O Hf O Hf Hf O O Hf Hf O O O O Hf O O O O Hf Hf O Hf Hf O O O O O O O O O Hf Hf Hf Hf O O O O O Hf O O Hf O O O O Hf O O O Hf Hf O O O Hf O O O Ge O Ge O O O O La O La O O O O La O Ge O La Ge O O", "tags": "1000101110101100011011011111001100111011010100010001010111100101000010001122121211112122222221222112121221121122111212221221111111121222112212211111111111111111111111", "positions_angstrom": [[1.548, 3.457, 11.382], [0.514, 7.755, 7.93], [7.578, 5.099, 5.968], [5.448, 2.96, 7.322], [9.991, 1.764, 11.241], [6.96, 9.418, 5.751], [4.37, 3.962, 9.542], [6.21, 0.466, 16.158], [2.936, 0.359, 9.492], [1.35, 4.02, 5.384], [0.644, 6.127, 14.914], [0.034, 3.964, 6.368], [1.767, 1.026, 10.399], [4.207, 8.295, 12.25], [3.249, 5.728, 5.614], [6.077, 6.374, 8.222], [7.47, 6.648, 5.394], [10.006, 6.697, 9.762], [1.068, 1.864, 11.589], [3.808, 7.034, 6.378], [8.92, 2.849, 10.739], [2.861, 6.493, 13.616], [5.039, 7.69, 5.55], [8.604, 9.488, 11.927], [1.66, 7.581, 11.403], [8.079, 10.035, 10.454], [7.74, 2.113, 9.89], [4.912, 5.069, 10.566], [6.71, 7.757, 7.655], [0.316, 5.029, 7.56], [7.929, 0.625, 9.228], [3.669, 9.837, 12.121], [4.504, 6.445, 7.752], [2.979, 3.756, 7.455], [1.23, 2.025, 16.032], [3.87, 10.076, 10.519], [9.855, 3.931, 9.947], [4.164, 3.02, 8.279], [0.668, 4.597, 10.657], [9.52, 10.42, 12.929], [4.05, 3.232, 5.131], [1.585, 5.439, 9.586], [5.555, 2.891, 5.716], [0.106, 7.1, 11.238], [9.461, 0.794, 8.562], [3.743, 1.508, 8.688], [9.966, 0.881, 7.033], [8.296, 3.629, 12.0], [0.534, 10.145, 6.72], [2.902, 4.169, 5.864], [2.411, 9.718, 8.46], [5.998, 6.039, 9.801], [6.595, 4.036, 5.204], [9.358, 0.868, 15.32], [0.008, 2.388, 6.756], [4.469, 0.626, 12.706], [1.357, 1.745, 13.155], [3.728, 5.942, 11.22], [7.436, 9.236, 13.046], [0.559, 6.25, 8.571], [9.084, 4.483, 5.803], [4.839, 1.613, 13.901], [1.488, 8.949, 7.374], [5.549, 4.142, 11.695], [8.576, 0.774, 6.223], [6.12, 1.372, 5.541], [6.996, 5.216, 7.504], [7.029, 0.372, 6.477], [3.092, 7.123, 12.129], [2.605, 8.134, 6.488], [6.599, 0.377, 8.102], [6.583, 7.89, 6.031], [7.525, 1.88, 18.334], [3.475, 8.95, 19.904], [7.045, 5.388, 23.6], [2.126, 0.14, 21.794], [4.968, 3.654, 19.518], [3.237, 8.887, 22.076], [8.787, 2.003, 19.953], [9.903, 3.638, 21.595], [9.486, 8.097, 11.794], [2.37, 5.398, 18.23], [8.771, 8.877, 19.962], [10.294, 3.599, 19.471], [4.603, 1.89, 23.564], [2.231, 8.82, 18.116], [0.651, 0.137, 23.181], [4.656, 0.141, 21.6], [9.852, 1.89, 23.555], [3.24, 1.89, 22.084], [8.487, 5.387, 22.072], [9.85, 5.393, 23.551], [7.047, 8.883, 23.6], [3.471, 1.905, 19.862], [1.794, 1.888, 23.608], [5.902, 0.134, 23.185], [4.654, 3.637, 21.6], [0.808, 8.842, 19.643], [4.909, 0.626, 15.228], [7.372, 3.636, 21.793], [4.902, 7.257, 19.511], [5.9, 7.135, 23.178], [2.277, 8.475, 15.892], [5.901, 3.636, 23.186], [8.489, 1.887, 22.078], [8.839, 5.244, 19.779], [5.982, 5.52, 19.765], [2.123, 3.638, 21.794], [6.611, 3.745, 18.199], [6.072, 0.041, 17.744], [9.901, 7.137, 21.589], [7.373, 0.136, 21.79], [0.841, 5.378, 19.757], [9.292, 2.883, 17.592], [4.738, 0.171, 19.469], [0.648, 3.638, 23.183], [7.511, 8.91, 18.352], [3.237, 5.39, 22.078], [1.793, 5.39, 23.602], [9.905, 0.142, 21.593], [2.937, 5.453, 16.089], [4.651, 7.135, 21.594], [7.046, 1.884, 23.604], [2.142, 1.786, 18.088], [3.445, 0.133, 17.895], [0.814, 1.791, 19.632], [10.168, 0.068, 19.45], [6.011, 1.798, 19.678], [1.09, 7.025, 17.878], [6.845, 1.95, 16.318], [9.9, 3.751, 14.897], [0.648, 7.137, 23.175], [6.053, 9.026, 19.762], [2.12, 7.138, 21.783], [4.603, 8.886, 23.55], [8.487, 8.887, 22.07], [7.45, 5.68, 18.341], [3.956, 2.896, 14.337], [7.371, 7.137, 21.783], [1.795, 8.885, 23.6], [10.249, 7.087, 19.451], [9.852, 8.888, 23.546], [4.602, 5.39, 23.556], [3.577, 7.192, 18.055], [8.502, 9.877, 14.45], [3.892, 3.616, 17.814], [9.943, 2.402, 15.98], [6.34, 2.211, 13.58], [8.645, 0.123, 18.107], [8.814, 7.275, 18.004], [7.518, 5.345, 16.409], [1.051, 10.279, 14.638], [9.572, 8.592, 14.956], [8.884, 6.191, 14.821], [0.183, 5.58, 11.913], [1.276, 3.682, 18.03], [3.515, 5.31, 19.914], [6.273, 7.305, 17.949], [1.706, 3.89, 14.213], [0.957, 0.036, 17.796], [6.778, 3.744, 12.818], [6.836, 4.96, 14.014], [5.55, 4.116, 15.93], [2.186, 6.843, 15.271], [7.187, 9.768, 15.682], [2.242, 9.77, 12.823]]}, "run_times": ["melt and quench of 2 cells with the learned potential PET-MAD, 64 runs (166 atoms): 2,904 to 7,029 s each on 4 vCPUs (AMD EPYC, Intel Xeon).", "r²SCAN relaxation, 128 runs (166 atoms): 100 to 1,535 s each on 16 vCPUs (AMD EPYC, Intel Xeon).", "HSE06 single point, 4 runs (166 atoms): 404 to 807 s each on 16 vCPUs (AMD EPYC, Intel Xeon)."]}